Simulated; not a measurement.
{"formula": "NbFeAs", "space_group": "Pnma", "property": "band gap", "method": {"name": "HSE06, without phonons or spin–orbit coupling", "program": "dft", "known_error": "In our tests HSE06 closed several narrow gaps, of up to 0.3 eV, and an optical one of 0.75 eV. A zero can also be false where the real crystal has a lower symmetry."}, "notes": ["The run keeps the crystal's symmetry, so it could miss a gap that needs orbitals or charges to order.", "The remaining notes are on the crystal's structure and ground state.", "r²SCAN puts the magnetic metals Cr, Fe and Co too low in energy beside many of their compounds, so one that has been made can seem unstable, most of all where that element is among its competing phases.", "r²SCAN can give a metal moments that are too large, or that the real one lacks, and can choose the wrong order."], "caution": "The crystal's structure or ground state is in some doubt; see the notes after the results.", "values": {"band_gap_eV": 0.0}, "structure": {"cell": {"a": 6.429, "b": 3.578, "c": 7.654}, "sites": [["Nb", "4c", 0.0412, 0.25, 0.1642], ["Fe", "4c", 0.1305, 0.25, 0.556], ["As", "4c", 0.2586, 0.25, 0.8618]], "relaxed_in": "r²SCAN", "starting_structure": "a calculated one from the Open Quantum Materials Database"}, "ground_state": {"method": "r²SCAN", "program": "dft", "energy_above_hull_meV_per_atom": 135, "band_gap_eV": 0.0, "magnetic_order": "antiferromagnetic"}, "notes_on_the_results": {"notes": ["The remaining notes are on the crystal's structure and ground state.", "Another structure of this formula, one built by analogy with a form of NbFeSb, in space group F-43m, lies 56 meV per atom below the crystal.", "In its magnetic order, a distortion strains the crystal by up to 0.4% and shifts atoms by up to 0.02 Å, which is averaged out in the structure that is given."]}, "run_times": {"this_property": ["HSE06 single point with band energies (24 atoms, 48 k-points, bands at 8 k-points, spin-polarised): 13 min on 32 vCPUs (AMD EPYC).", "HSE06 single point (24 atoms, 48 k-points, spin-polarised): 21 min on 16 vCPUs (AMD EPYC).", "Together these used 12 vCPU-hours."]}}